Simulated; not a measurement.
{"material": "CoGa on Ge(111)", "family": "metallic compounds on silicon and germanium", "design": {"semiconductor": "Ge", "face": "(111)", "contact": "CoGa"}, "name": "CoGa on Ge(111)", "semiconductor": "Ge", "semiconductor_face": "(111)", "contact": "CoGa", "contact_structure": "CsCl type", "contact_space_group": "Pm-3m", "spin": "parallel moments", "terminating_element": null, "segregated_element": null, "method": "Periodic cells of alternating semiconductor and contact, each with two interfaces and its own orientation of the contact, which takes the strain. The learned potential PET-MAD chose each cell's endings and arrangement. Our DFT code then relaxed all but the semiconductor's middle in r²SCAN (PAW, 480 eV). A barrier joins r²SCAN's Fermi level to the bulk's HSE06 band edges through the electrostatic potential in that middle, with spin–orbit coupling in the valence edge. It and the interface energy are means of the cell's two interfaces. The interface energy is against the bulk semiconductor and the strained contact, whose strain energy is the learned potential's, at the chemical potentials given, which are in the middle of any range that is left free, and against the pure element for any added atoms. That with no reservoir has each cell at the potentials that favour it least, of those that the two crystals allow. A relaxation has settled once its forces are under 0.12 eV/Å and the next step promises under 0.03 eV, or once they are under 0.35 eV/Å and two steps have gained under 0.03 eV.", "check_against_measurements": {"summary": "This method failed its comparison with measurements on such contacts. Against published barriers of 12 compound contacts on Si and Ge, half of them sputtered nitrides and most with one reading, it was 0.30 eV off (root mean square). The difference between two contacts was 0.36 eV off, which is worse than the 0.26 eV of predicting none, and had the right sign in only 7 of 18 pairs that differ by 0.2 eV or more. Three of the nitrides, including the worst miss, had an amorphous layer at the interface, which the calculation lacks, but it fails without them too. SiGe and interface energies are unchecked. So these values are this method's, and aren't known to be a real contact's.", "properties": {}}, "notes": ["every interface is clean and at 0 K; the search lets the outer 3 to 4 Å of each crystal mix, which for a reactive metal can take up most or all of the contact, as that may be only 11 Å thick", "the search is short and can miss the lowest arrangement, and the barriers have no image lowering or band bending", "the k-mesh is shifted to leave out the zone's centre, so states at a band's very edge aren't sampled; a negative barrier means that the Fermi level lies in the band, and its size is rough", "VASP supplied the band edges' small steps from the k-mesh to the true extrema, and the spin–orbit shift", "the learned potential has no spin; in r²SCAN the moments were set parallel and no other order was tried, though the real crystal may be antiferromagnetic or nonmagnetic"], "caution": "Some of these results are doubtful; see the notes after them.", "electron_barrier_eV": 0.55, "hole_barrier_eV": 0.1, "hse06_band_gap_eV": 0.65, "interface_energy_J_per_m2": 0.87, "interface_energy_with_no_reservoir_J_per_m2": 0.96, "values_are": "means over the cells", "cells_without_a_result": 1, "barrier_standard_error_eV": 0.15, "barrier_standard_error_is": "from these cells' scatter", "chemical_potentials_against_the_elements_eV": {"Ge": 0.0, "Co": -0.18, "Ga": -0.18}, "cells": [{"contact_face": "(111)", "contact_strains_percent": [-0.5, -0.5], "area_angstrom2": 41.8, "formula": "Co23Ga24Ge48", "electron_barrier_eV": 0.26, "hole_barrier_eV": 0.39, "interface_energy_J_per_m2": 0.66, "k_mesh": [4, 4, 1], "largest_force_eV_per_angstrom": 0.087, "relaxation_settled": true, "thickest_mixed_layer_angstrom": 0.0, "contact_atoms": 47, "contact_atoms_over_3.6_angstrom_from_the_semiconductors": 33, "structure_from_the_learned_potential": {"lattice_angstrom": [[0.0, 6.951, 0.0], [-6.02, -3.476, 0.0], [-2.027, -1.154, 39.175]], "species": ["Ga", "Ga", "Ga", "Co", "Co", "Co", "Ga", "Ga", "Ga", "Co", "Co", "Co", "Ga", "Ga", "Ga", "Co", "Ge", "Ge", "Ge", "Ge", "Ge", "Ge", "Ge", "Ge", "Ge", "Ge", "Ge", "Ge", "Ge", "Ge", "Ge", "Ge", "Ge", "Ge", "Ge", "Ge", "Ge", "Ge", "Ge", "Ge", "Ge", "Ge", "Ge", "Ge", "Ge", "Ge", "Ge", "Ge", "Ge", "Ge", "Ge", "Ge", "Ge", "Ge", "Ge", "Ge", "Ge", "Ge", "Ge", "Ge", "Ge", "Ge", "Ge", "Ge", "Co", "Ga", "Ga", "Ga", "Co", "Co", "Co", "Ga", "Ga", "Ga", "Co", "Co", "Co", "Ga", "Ga", "Ga", "Co", "Co", "Co", "Ga", "Ga", "Ga", "Co", "Co", "Co", "Ga", "Ga", "Ga", "Co", "Co", "Co"], "cartesian_positions_angstrom": [[-1.993, 5.797, -17.111], [-6.014, -1.168, -17.11], [-4.015, 2.321, -17.11], [-3.975, 4.652, -16.338], [-6.014, 1.121, -16.337], [-2.032, 1.177, -16.334], [-6.013, 3.476, -15.553], [-1.999, 3.477, -15.418], [-4.006, 0.001, -15.418], [-1.992, 5.797, -14.593], [-6.011, -1.166, -14.592], [-4.012, 2.322, -14.592], [-3.97, 4.657, -13.896], [-6.012, 1.118, -13.895], [-2.034, 1.181, -13.894], [0.006, 6.952, -13.178], [-2.023, 5.779, -12.128], [-6.011, -1.13, -12.128], [-3.978, 2.302, -12.128], [-1.995, 3.477, -11.142], [-4.004, 0.0, -11.141], [-6.005, 3.475, -10.926], [-2.002, 3.475, -8.68], [-4.009, -0.002, -8.679], [-6.015, 3.474, -8.52], [-2.032, 1.175, -7.794], [-3.979, 4.65, -7.793], [-6.015, 1.123, -7.793], [-2.007, 1.158, -5.325], [-4.013, -2.317, -5.325], [0.0, 4.634, -5.325], [0.0, 2.317, -4.506], [-2.007, 5.793, -4.506], [-4.013, 2.317, -4.506], [0.0, 2.317, -2.048], [-2.007, -1.158, -2.048], [-4.013, 2.317, -2.048], [-4.013, 0.0, -1.229], [0.0, 6.951, -1.229], [-2.007, 3.476, -1.229], [-4.013, 0.0, 1.229], [0.0, 0.0, 1.229], [-2.007, 3.476, 1.229], [-2.007, 1.158, 2.048], [-4.013, 4.634, 2.048], [0.0, 4.634, 2.048], [-2.007, 1.158, 4.506], [-4.013, -2.317, 4.506], [0.0, 4.634, 4.506], [0.0, 2.317, 5.325], [-2.007, 5.793, 5.325], [-4.013, 2.317, 5.325], [-1.982, 5.777, 7.793], [-4.019, 2.354, 7.793], [-0.035, 2.301, 7.793], [-4.019, 0.002, 8.519], [-0.006, 6.952, 8.68], [-2.012, 3.477, 8.68], [-4.02, -0.003, 10.927], [-0.01, -0.001, 11.142], [-2.017, 3.476, 11.143], [-1.995, 1.172, 12.127], [-4.026, 4.604, 12.129], [-0.039, 4.648, 12.13], [-4.036, 0.004, 13.175], [-4.031, 2.364, 13.892], [-0.056, 2.296, 13.894], [-1.986, 5.772, 13.894], [-2.033, 1.155, 14.589], [-4.03, -2.304, 14.59], [-0.008, 4.631, 14.593], [-2.025, 3.477, 15.417], [-0.018, 0.002, 15.417], [-4.03, 0.002, 15.552], [-4.03, 2.355, 16.334], [-0.049, 2.3, 16.336], [-1.992, 5.776, 16.333], [-2.031, 1.156, 17.109], [-4.03, -2.306, 17.109], [-0.009, 4.632, 17.109], [-0.016, 0.002, 17.949], [-2.024, 3.477, 17.949], [-4.03, 0.003, 17.965], [-4.029, 2.326, 18.773], [-0.021, 2.317, 18.773], [-2.017, -1.159, 18.765], [-2.025, 1.157, 19.587], [-4.027, -2.31, 19.587], [-0.016, 4.637, 19.587], [-0.01, 0.007, 20.401], [-2.022, 3.473, 20.401], [-4.034, 0.007, 20.41], [-4.028, 2.322, 21.224], [-0.016, 2.32, 21.224], [-2.021, -1.156, 21.209]]}, "structure_relaxed_in_r2scan": {"lattice_angstrom": [[0.0, 6.951, 0.0], [-6.02, -3.476, 0.0], [-2.001, -1.172, 39.284]], "species": ["Ga", "Ga", "Ga", "Co", "Co", "Co", "Ga", "Ga", "Ga", "Co", "Co", "Co", "Ga", "Ga", "Ga", "Co", "Ge", "Ge", "Ge", "Ge", "Ge", "Ge", "Ge", "Ge", "Ge", "Ge", "Ge", "Ge", "Ge", "Ge", "Ge", "Ge", "Ge", "Ge", "Ge", "Ge", "Ge", "Ge", "Ge", "Ge", "Ge", "Ge", "Ge", "Ge", "Ge", "Ge", "Ge", "Ge", "Ge", "Ge", "Ge", "Ge", "Ge", "Ge", "Ge", "Ge", "Ge", "Ge", "Ge", "Ge", "Ge", "Ge", "Ge", "Ge", "Co", "Ga", "Ga", "Ga", "Co", "Co", "Co", "Ga", "Ga", "Ga", "Co", "Co", "Co", "Ga", "Ga", "Ga", "Co", "Co", "Co", "Ga", "Ga", "Ga", "Co", "Co", "Co", "Ga", "Ga", "Ga", "Co", "Co", "Co"], "cartesian_positions_angstrom": [[-1.987, 5.799, -17.151], [-6.011, -1.171, -17.15], [-4.015, 2.322, -17.151], [-3.976, 4.643, -16.34], [-6.005, 1.13, -16.34], [-2.019, 1.17, -16.33], [-6.008, 3.473, -15.574], [-1.992, 3.474, -15.481], [-4.001, -0.005, -15.481], [-1.972, 5.797, -14.561], [-6.002, -1.184, -14.561], [-4.007, 2.318, -14.561], [-3.966, 4.658, -13.928], [-6.012, 1.113, -13.928], [-2.03, 1.177, -13.917], [0.02, 6.944, -13.089], [-2.071, 5.774, -12.14], [-6.032, -1.086, -12.14], [-3.962, 2.292, -12.144], [-2.013, 3.479, -11.122], [-4.016, 0.01, -11.122], [-6.032, 3.487, -10.884], [-2.011, 3.479, -8.661], [-4.016, 0.005, -8.661], [-6.026, 3.481, -8.475], [-2.037, 1.178, -7.781], [-3.975, 4.654, -7.784], [-6.016, 1.118, -7.784], [-2.007, 1.158, -5.325], [-4.013, -2.317, -5.325], [0.0, 4.634, -5.325], [0.0, 2.317, -4.506], [-2.007, 5.793, -4.506], [-4.013, 2.317, -4.506], [0.0, 2.317, -2.048], [-2.007, -1.158, -2.048], [-4.013, 2.317, -2.048], [-4.013, 0.0, -1.229], [0.0, 6.951, -1.229], [-2.007, 3.476, -1.229], [-4.013, 0.0, 1.229], [0.0, 0.0, 1.229], [-2.007, 3.476, 1.229], [-2.007, 1.158, 2.048], [-4.013, 4.634, 2.048], [0.0, 4.634, 2.048], [-2.007, 1.158, 4.506], [-4.013, -2.317, 4.506], [0.0, 4.634, 4.506], [0.0, 2.317, 5.325], [-2.007, 5.793, 5.325], [-4.013, 2.317, 5.325], [-1.977, 5.774, 7.778], [-4.019, 2.359, 7.782], [-0.041, 2.299, 7.782], [-4.009, -0.004, 8.468], [0.0, 6.947, 8.656], [-2.005, 3.474, 8.656], [-4.002, -0.009, 10.875], [-0.002, -0.007, 11.115], [-2.006, 3.476, 11.115], [-1.947, 1.18, 12.13], [-4.006, 4.566, 12.13], [-0.056, 4.662, 12.135], [-4.042, 0.012, 13.079], [-4.029, 2.367, 13.914], [-0.056, 2.298, 13.915], [-1.99, 5.778, 13.903], [-2.05, 1.158, 14.549], [-4.039, -2.287, 14.55], [-0.014, 4.637, 14.552], [-2.03, 3.481, 15.465], [-0.021, 0.01, 15.465], [-4.034, 0.007, 15.56], [-4.037, 2.352, 16.325], [-0.046, 2.312, 16.325], [-2.002, 5.785, 16.315], [-2.035, 1.157, 17.134], [-4.031, -2.3, 17.134], [-0.007, 4.633, 17.135], [-0.014, 0.004, 17.977], [-2.022, 3.478, 17.977], [-4.024, 0.0, 18.009], [-4.023, 2.32, 18.806], [-0.012, 2.316, 18.806], [-2.01, -1.162, 18.797], [-2.008, 1.155, 19.632], [-4.016, -2.322, 19.632], [-0.002, 4.63, 19.632], [0.008, -0.007, 20.46], [-2.001, 3.464, 20.46], [-4.013, -0.006, 20.47], [-4.002, 2.307, 21.288], [0.01, 2.304, 21.288], [-2.0, -1.168, 21.256]]}}, {"contact_face": "(111)", "contact_strains_percent": [-0.5, -0.5], "area_angstrom2": 97.6, "formula": "Co54Ga49Ge109", "electron_barrier_eV": 0.75, "hole_barrier_eV": -0.1, "interface_energy_J_per_m2": 1.04, "depth_of_the_deepest_atom_whose_bonding_differs_from_the_bulks_angstrom": 3.9, "k_mesh": [4, 4, 1], "largest_force_eV_per_angstrom": 0.089, "relaxation_settled": true, "thickest_mixed_layer_angstrom": 1.0, "contact_atoms": 103, "contact_atoms_over_3.6_angstrom_from_the_semiconductors": 64, "structure_from_the_learned_potential": {"lattice_angstrom": [[-2.007, 10.427, 0.0], [-8.027, -6.951, 0.0], [-0.518, -5.591, 37.365]], "species": ["Co", "Co", "Co", "Co", "Co", "Co", "Co", "Ga", "Ga", "Ga", "Ga", "Ga", "Ga", "Ga", "Co", "Co", "Co", "Co", "Co", "Co", "Co", "Ga", "Ga", "Ga", "Ga", "Ga", "Ga", "Ga", "Co", "Co", "Co", "Co", "Ge", "Ge", "Ge", "Ge", "Ge", "Ge", "Ge", "Co", "Ge", "Ge", "Ge", "Ge", "Ge", "Ge", "Ge", "Ge", "Ge", "Ge", "Ge", "Ge", "Ge", "Ge", "Ge", "Ge", "Ge", "Ge", "Ge", "Ge", "Ge", "Ge", "Ge", "Ge", "Ge", "Ge", "Ge", "Ge", "Ge", "Ge", "Ge", "Ge", "Ge", "Ge", "Ge", "Ge", "Ge", "Ge", "Ge", "Ge", "Ge", "Ge", "Ge", "Ge", "Ge", "Ge", "Ge", "Ge", "Ge", "Ge", "Ge", "Ge", "Ge", "Ge", "Ge", "Ge", "Ge", "Ge", "Ge", "Ge", "Ge", "Ge", "Ge", "Ge", "Ge", "Ge", "Ge", "Ge", "Ge", "Ge", "Ge", "Ge", "Ge", "Ge", "Ge", "Ge", "Ge", "Ge", "Ge", "Ge", "Ge", "Ge", "Ge", "Ge", "Ge", "Ge", "Ge", "Ge", "Ge", "Ge", "Ge", "Ge", "Ge", "Ge", "Ge", "Ge", "Co", "Ge", "Ge", "Ge", "Ge", "Ge", "Ge", "Co", "Co", "Co", "Co", "Co", "Co", "Ga", "Ga", "Ga", "Ga", "Ga", "Ga", "Ga", "Co", "Co", "Co", "Co", "Co", "Co", "Co", "Ga", "Ga", "Ga", "Ga", "Ga", "Ga", "Ga", "Co", "Co", "Co", "Co", "Co", "Co", "Co", "Ga", "Ga", "Ga", "Ga", "Ga", "Ga", "Ga", "Co", "Co", "Co", "Co", "Co", "Co", "Co", "Ga", "Ga", "Ga", "Ga", "Ga", "Ga", "Ga", "Co", "Co", "Co", "Co", "Co", "Co", "Co", "Ga", "Ga", "Ga", "Ga", "Ga", "Ga", "Ga"], "cartesian_positions_angstrom": [[-8.508, 3.295, -16.163], [-2.206, -1.674, -16.16], [-5.397, 0.799, -16.152], [-5.934, -3.151, -16.148], [-1.64, 2.293, -16.132], [-9.099, -0.719, -16.118], [-4.773, 4.755, -16.107], [-1.938, 8.409, -15.318], [-3.078, 0.47, -15.324], [-5.629, 6.92, -15.315], [-7.374, -4.998, -15.305], [-6.225, 2.972, -15.246], [-6.798, -1.026, -15.239], [-2.493, 4.434, -15.189], [-7.686, 1.158, -14.506], [-4.461, -1.364, -14.512], [-7.083, 5.107, -14.485], [-3.916, 2.619, -14.47], [-8.234, -2.876, -14.452], [-0.792, 0.114, -14.462], [-3.357, 6.611, -14.43], [-5.512, 0.876, -13.717], [-5.933, -3.15, -13.698], [-8.503, 3.308, -13.701], [-9.01, -0.758, -13.649], [-4.763, 4.701, -13.615], [-1.642, 2.199, -13.607], [-2.188, -1.638, -13.584], [-1.831, 8.367, -12.894], [-5.611, 6.796, -12.897], [-3.35, 0.54, -12.897], [-7.362, -5.005, -12.849], [-4.8, -1.201, -12.189], [-7.664, 1.207, -12.035], [-3.97, 2.637, -12.014], [-8.219, -2.936, -12.008], [-3.169, 6.571, -11.992], [-7.133, 5.133, -11.968], [-0.306, -0.014, -11.614], [-5.671, -3.126, -11.205], [-6.218, 3.046, -10.999], [-2.406, 4.242, -10.96], [-7.096, -0.963, -10.881], [-2.798, -0.342, -10.786], [-5.213, 7.556, -10.709], [-7.989, -6.918, -8.89], [-5.977, -3.472, -8.86], [-7.938, -0.154, -8.619], [-2.045, 3.571, -8.594], [-6.09, 3.408, -8.579], [-3.892, 0.018, -8.572], [-4.132, 6.973, -8.532], [-1.987, 8.129, -7.92], [-8.058, 4.667, -7.842], [-1.907, 1.194, -7.802], [-5.981, 1.103, -7.788], [-4.09, 4.627, -7.78], [-7.968, -2.418, -7.759], [-4.104, -2.285, -7.707], [-8.027, -2.317, -5.325], [-2.007, 8.11, -5.325], [-6.02, 1.158, -5.325], [-8.027, 4.634, -5.325], [-2.007, 1.158, -5.325], [-4.013, 4.634, -5.325], [-4.013, -2.317, -5.325], [-6.02, -1.158, -4.506], [-8.027, 2.317, -4.506], [-4.013, 2.317, -4.506], [-6.02, 5.793, -4.506], [-8.027, -4.634, -4.506], [-2.007, 5.793, -4.506], [-2.007, -1.158, -4.506], [-6.02, -1.158, -2.048], [-8.027, 2.317, -2.048], [-4.013, 2.317, -2.048], [-6.02, 5.793, -2.048], [-8.027, -4.634, -2.048], [-2.007, 5.793, -2.048], [-2.007, -1.158, -2.048], [-4.013, 0.0, -1.229], [-6.02, 3.476, -1.229], [-2.007, 3.476, -1.229], [-4.013, 6.951, -1.229], [-6.02, -3.476, -1.229], [-8.027, 0.0, -1.229], [-2.007, 10.427, -1.229], [-4.013, 0.0, 1.229], [-6.02, 3.476, 1.229], [-2.007, 3.476, 1.229], [-4.013, 6.951, 1.229], [-6.02, -3.476, 1.229], [-8.027, 0.0, 1.229], [0.0, 0.0, 1.229], [-2.007, 1.158, 2.048], [-4.013, 4.634, 2.048], [-8.027, -2.317, 2.048], [-2.007, 8.11, 2.048], [-4.013, -2.317, 2.048], [-6.02, 1.158, 2.048], [-8.027, 4.634, 2.048], [-2.007, 1.158, 4.506], [-4.013, 4.634, 4.506], [-8.027, -2.317, 4.506], [-2.007, 8.11, 4.506], [-4.013, -2.317, 4.506], [-6.02, 1.158, 4.506], [-8.027, 4.634, 4.506], [-8.027, -4.634, 5.325], [-2.007, 5.793, 5.325], [-6.02, -1.158, 5.325], [-8.027, 2.317, 5.325], [-2.007, -1.158, 5.325], [-4.013, 2.317, 5.325], [-6.02, 5.793, 5.325], [-2.115, -1.2, 7.719], [-5.97, 5.79, 7.75], [-4.065, 2.413, 7.771], [-8.069, 2.225, 7.796], [-2.064, 5.86, 7.822], [-5.969, -1.192, 7.84], [-8.091, -4.591, 7.95], [-2.094, 10.308, 8.537], [-6.145, 3.48, 8.573], [-3.993, 0.123, 8.596], [-7.992, -0.098, 8.66], [-2.199, 3.645, 8.889], [-5.887, -3.508, 8.772], [-4.049, 7.005, 8.882], [-2.982, 9.508, 10.767], [-2.992, 0.77, 10.778], [-0.156, 2.458, 10.82], [-3.817, 4.786, 10.883], [-6.424, 6.54, 10.952], [-6.22, 4.012, 10.96], [-7.628, -0.395, 11.101], [-4.031, 7.303, 11.306], [-6.757, -2.598, 12.156], [-6.136, 1.34, 12.166], [-1.83, 6.823, 12.169], [-9.251, 3.839, 12.22], [-3.152, -1.206, 12.304], [-2.401, 2.859, 12.291], [-3.937, 1.016, 13.022], [-4.536, -2.89, 13.04], [-7.09, 3.337, 13.031], [-2.735, 8.891, 13.068], [-8.168, -4.405, 13.171], [-3.114, 5.023, 13.072], [-5.782, -4.833, 13.77], [-4.752, 3.274, 13.757], [-5.38, -0.789, 13.871], [-4.237, 7.044, 13.824], [-8.454, 1.588, 13.841], [-1.58, 0.662, 13.866], [-8.965, -2.244, 13.891], [-9.328, 3.818, 14.649], [-6.725, -2.664, 14.644], [-6.136, 1.356, 14.641], [-3.013, -1.152, 14.682], [-2.461, 2.814, 14.687], [-1.886, 6.814, 14.678], [-5.603, 5.295, 14.704], [-7.598, -0.479, 15.43], [-7.028, 3.481, 15.488], [-3.879, 1.012, 15.499], [-4.453, -2.98, 15.506], [-8.169, -4.464, 15.548], [-2.737, 8.944, 15.51], [-3.307, 4.98, 15.513], [-5.325, -0.817, 16.332], [-5.887, -4.805, 16.34], [-8.454, 1.654, 16.325], [-1.001, 4.66, 16.343], [-1.59, 0.665, 16.352], [-4.728, 3.156, 16.337], [-4.176, 7.135, 16.34], [-2.444, 2.829, 17.144], [-6.741, -2.64, 17.133], [-1.871, 6.802, 17.139], [-3.028, -1.149, 17.151], [-6.165, 1.336, 17.128], [-9.323, 3.806, 17.134], [-5.599, 5.304, 17.136], [-7.597, -0.484, 17.958], [-3.878, 1.0, 17.972], [-7.031, 3.477, 17.957], [-8.182, -4.461, 17.977], [-3.302, 4.983, 17.971], [-4.457, -2.969, 17.97], [-2.733, 8.947, 17.971], [-1.005, 4.651, 18.779], [-5.309, -0.82, 18.793], [-8.461, 1.664, 18.779], [-1.589, 0.666, 18.796], [-4.735, 3.157, 18.777], [-5.89, -4.793, 18.778], [-4.167, 7.13, 18.788], [-6.16, 1.33, 19.594], [-2.444, 2.824, 19.593], [-5.604, 5.31, 19.586], [-6.742, -2.637, 19.595], [-1.867, 6.8, 19.595], [-3.021, -1.152, 19.612], [-9.332, 3.812, 19.594], [-7.592, -0.479, 20.425], [-3.872, 0.995, 20.447], [-7.032, 3.49, 20.408], [-8.189, -4.465, 20.423], [-3.303, 4.982, 20.436], [-4.453, -2.972, 20.435], [-2.733, 8.943, 20.436]]}, "structure_relaxed_in_r2scan": {"lattice_angstrom": [[-2.007, 10.427, 0.0], [-8.027, -6.951, 0.0], [-0.525, -5.631, 37.431]], "species": ["Co", "Co", "Co", "Co", "Co", "Co", "Co", "Ga", "Ga", "Ga", "Ga", "Ga", "Ga", "Ga", "Co", "Co", "Co", "Co", "Co", "Co", "Co", "Ga", "Ga", "Ga", "Ga", "Ga", "Ga", "Ga", "Co", "Co", "Co", "Co", "Ge", "Ge", "Ge", "Ge", "Ge", "Ge", "Ge", "Co", "Ge", "Ge", "Ge", "Ge", "Ge", "Ge", "Ge", "Ge", "Ge", "Ge", "Ge", "Ge", "Ge", "Ge", "Ge", "Ge", "Ge", "Ge", "Ge", "Ge", "Ge", "Ge", "Ge", "Ge", "Ge", "Ge", "Ge", "Ge", "Ge", "Ge", "Ge", "Ge", "Ge", "Ge", "Ge", "Ge", "Ge", "Ge", "Ge", "Ge", "Ge", "Ge", "Ge", "Ge", "Ge", "Ge", "Ge", "Ge", "Ge", "Ge", "Ge", "Ge", "Ge", "Ge", "Ge", "Ge", "Ge", "Ge", "Ge", "Ge", "Ge", "Ge", "Ge", "Ge", "Ge", "Ge", "Ge", "Ge", "Ge", "Ge", "Ge", "Ge", "Ge", "Ge", "Ge", "Ge", "Ge", "Ge", "Ge", "Ge", "Ge", "Ge", "Ge", "Ge", "Ge", "Ge", "Ge", "Ge", "Ge", "Ge", "Ge", "Ge", "Ge", "Ge", "Ge", "Ge", "Co", "Ge", "Ge", "Ge", "Ge", "Ge", "Ge", "Co", "Co", "Co", "Co", "Co", "Co", "Ga", "Ga", "Ga", "Ga", "Ga", "Ga", "Ga", "Co", "Co", "Co", "Co", "Co", "Co", "Co", "Ga", "Ga", "Ga", "Ga", "Ga", "Ga", "Ga", "Co", "Co", "Co", "Co", "Co", "Co", "Co", "Ga", "Ga", "Ga", "Ga", "Ga", "Ga", "Ga", "Co", "Co", "Co", "Co", "Co", "Co", "Co", "Ga", "Ga", "Ga", "Ga", "Ga", "Ga", "Ga", "Co", "Co", "Co", "Co", "Co", "Co", "Co", "Ga", "Ga", "Ga", "Ga", "Ga", "Ga", "Ga"], "cartesian_positions_angstrom": [[-8.511, 3.296, -16.164], [-2.216, -1.674, -16.161], [-5.407, 0.792, -16.151], [-5.938, -3.152, -16.143], [-1.645, 2.288, -16.122], [-9.101, -0.703, -16.135], [-4.783, 4.759, -16.106], [-1.946, 8.415, -15.318], [-3.102, 0.463, -15.318], [-5.635, 6.92, -15.318], [-7.378, -5.01, -15.298], [-6.233, 2.963, -15.267], [-6.814, -1.025, -15.244], [-2.499, 4.443, -15.198], [-7.727, 1.17, -14.508], [-4.481, -1.382, -14.523], [-7.092, 5.102, -14.486], [-3.911, 2.612, -14.494], [-8.255, -2.904, -14.466], [-0.82, 0.102, -14.475], [-3.366, 6.635, -14.445], [-5.55, 0.878, -13.725], [-5.952, -3.158, -13.676], [-8.522, 3.301, -13.681], [-9.025, -0.766, -13.65], [-4.767, 4.69, -13.618], [-1.659, 2.186, -13.573], [-2.212, -1.636, -13.549], [-1.863, 8.359, -12.868], [-5.613, 6.777, -12.895], [-3.424, 0.552, -12.909], [-7.386, -5.045, -12.841], [-4.778, -1.205, -12.189], [-7.668, 1.194, -12.044], [-3.995, 2.648, -12.026], [-8.217, -2.912, -12.025], [-3.212, 6.554, -12.013], [-7.157, 5.158, -11.943], [-0.266, -0.046, -11.495], [-5.656, -3.068, -11.174], [-6.247, 3.061, -10.981], [-2.405, 4.232, -10.95], [-7.116, -0.95, -10.854], [-2.785, -0.31, -10.79], [-5.259, 7.557, -10.688], [-7.962, -6.919, -8.835], [-5.962, -3.46, -8.83], [-7.935, -0.151, -8.59], [-2.043, 3.572, -8.578], [-6.074, 3.405, -8.559], [-3.898, 0.026, -8.577], [-4.131, 6.972, -8.531], [-1.988, 8.115, -7.931], [-8.026, 4.677, -7.839], [-1.913, 1.192, -7.806], [-5.976, 1.107, -7.784], [-4.082, 4.628, -7.776], [-7.966, -2.418, -7.754], [-4.096, -2.269, -7.701], [-8.027, -2.317, -5.325], [-2.007, 8.11, -5.325], [-6.02, 1.158, -5.325], [-8.027, 4.634, -5.325], [-2.007, 1.158, -5.325], [-4.013, 4.634, -5.325], [-4.013, -2.317, -5.325], [-6.02, -1.158, -4.506], [-8.027, 2.317, -4.506], [-4.013, 2.317, -4.506], [-6.02, 5.793, -4.506], [-8.027, -4.634, -4.506], [-2.007, 5.793, -4.506], [-2.007, -1.158, -4.506], [-6.02, -1.158, -2.048], [-8.027, 2.317, -2.048], [-4.013, 2.317, -2.048], [-6.02, 5.793, -2.048], [-8.027, -4.634, -2.048], [-2.007, 5.793, -2.048], [-2.007, -1.158, -2.048], [-4.013, 0.0, -1.229], [-6.02, 3.476, -1.229], [-2.007, 3.476, -1.229], [-4.013, 6.951, -1.229], [-6.02, -3.476, -1.229], [-8.027, 0.0, -1.229], [-2.007, 10.427, -1.229], [-4.013, 0.0, 1.229], [-6.02, 3.476, 1.229], [-2.007, 3.476, 1.229], [-4.013, 6.951, 1.229], [-6.02, -3.476, 1.229], [-8.027, 0.0, 1.229], [0.0, 0.0, 1.229], [-2.007, 1.158, 2.048], [-4.013, 4.634, 2.048], [-8.027, -2.317, 2.048], [-2.007, 8.11, 2.048], [-4.013, -2.317, 2.048], [-6.02, 1.158, 2.048], [-8.027, 4.634, 2.048], [-2.007, 1.158, 4.506], [-4.013, 4.634, 4.506], [-8.027, -2.317, 4.506], [-2.007, 8.11, 4.506], [-4.013, -2.317, 4.506], [-6.02, 1.158, 4.506], [-8.027, 4.634, 4.506], [-8.027, -4.634, 5.325], [-2.007, 5.793, 5.325], [-6.02, -1.158, 5.325], [-8.027, 2.317, 5.325], [-2.007, -1.158, 5.325], [-4.013, 2.317, 5.325], [-6.02, 5.793, 5.325], [-2.13, -1.162, 7.714], [-5.98, 5.796, 7.735], [-4.092, 2.424, 7.755], [-8.071, 2.252, 7.794], [-2.077, 5.906, 7.787], [-5.981, -1.172, 7.825], [-8.095, -4.548, 7.975], [-2.105, 10.327, 8.536], [-6.151, 3.497, 8.586], [-4.014, 0.141, 8.578], [-8.004, -0.078, 8.63], [-2.243, 3.698, 8.793], [-5.875, -3.469, 8.761], [-4.068, 7.032, 8.824], [-2.943, 9.448, 10.749], [-2.984, 0.746, 10.76], [-0.226, 2.305, 10.82], [-3.715, 4.78, 10.823], [-6.441, 6.596, 10.907], [-6.168, 4.083, 10.977], [-7.635, -0.39, 11.075], [-4.055, 7.256, 11.259], [-6.74, -2.581, 12.162], [-6.15, 1.324, 12.194], [-1.83, 6.808, 12.174], [-9.236, 3.799, 12.254], [-3.105, -1.207, 12.293], [-2.427, 2.824, 12.28], [-3.934, 0.99, 13.008], [-4.514, -2.877, 13.039], [-7.058, 3.341, 13.032], [-2.717, 8.863, 13.06], [-8.133, -4.356, 13.1], [-3.111, 5.013, 13.066], [-5.777, -4.833, 13.764], [-4.732, 3.252, 13.764], [-5.387, -0.794, 13.869], [-4.234, 7.032, 13.805], [-8.44, 1.589, 13.859], [-1.565, 0.661, 13.872], [-8.953, -2.229, 13.89], [-9.32, 3.84, 14.659], [-6.714, -2.676, 14.669], [-6.107, 1.369, 14.643], [-3.003, -1.164, 14.691], [-2.435, 2.818, 14.694], [-1.901, 6.813, 14.686], [-5.602, 5.282, 14.705], [-7.584, -0.477, 15.457], [-7.032, 3.471, 15.502], [-3.867, 1.01, 15.5], [-4.447, -2.986, 15.52], [-8.162, -4.465, 15.54], [-2.721, 8.95, 15.527], [-3.298, 4.968, 15.517], [-5.293, -0.815, 16.336], [-5.872, -4.795, 16.349], [-8.454, 1.638, 16.332], [-0.988, 4.664, 16.349], [-1.593, 0.656, 16.375], [-4.729, 3.148, 16.341], [-4.159, 7.126, 16.352], [-2.44, 2.822, 17.159], [-6.727, -2.642, 17.156], [-1.854, 6.797, 17.169], [-3.021, -1.16, 17.186], [-6.171, 1.325, 17.144], [-9.32, 3.794, 17.154], [-5.595, 5.287, 17.162], [-7.587, -0.503, 17.996], [-3.883, 0.992, 18.003], [-7.031, 3.471, 17.989], [-8.177, -4.471, 17.994], [-3.289, 4.97, 17.985], [-4.434, -2.992, 18.004], [-2.747, 8.935, 18.015], [-0.999, 4.636, 18.815], [-5.311, -0.846, 18.827], [-8.464, 1.644, 18.812], [-1.594, 0.649, 18.835], [-4.741, 3.142, 18.805], [-5.883, -4.815, 18.814], [-4.164, 7.11, 18.835], [-6.161, 1.307, 19.64], [-2.454, 2.814, 19.628], [-5.588, 5.282, 19.645], [-6.739, -2.673, 19.633], [-1.873, 6.778, 19.66], [-3.036, -1.18, 19.674], [-9.339, 3.786, 19.632], [-7.597, -0.515, 20.468], [-3.879, 0.964, 20.494], [-7.046, 3.462, 20.451], [-8.194, -4.491, 20.469], [-3.305, 4.949, 20.479], [-4.462, -3.01, 20.485], [-2.744, 8.919, 20.488]]}}, {"contact_face": "(100)", "contact_strains_percent": [3.4, -0.5], "area_angstrom2": 83.7, "formula": "Co49Ga40Ge91", "electron_barrier_eV": 0.65, "hole_barrier_eV": 0.0, "interface_energy_J_per_m2": 0.91, "k_mesh": [4, 4, 1], "largest_force_eV_per_angstrom": 0.041, "relaxation_settled": true, "thickest_mixed_layer_angstrom": 0.0, "contact_atoms": 89, "contact_atoms_over_3.6_angstrom_from_the_semiconductors": 50, "structure_from_the_learned_potential": {"lattice_angstrom": [[-8.027, 0.0, 0.0], [2.007, -10.427, 0.0], [1.967, 3.214, 36.286]], "species": ["Co", "Co", "Co", "Co", "Co", "Co", "Co", "Co", "Co", "Co", "Ga", "Ga", "Ga", "Ga", "Ga", "Ga", "Ga", "Ga", "Ga", "Ga", "Co", "Co", "Co", "Co", "Co", "Co", "Co", "Co", "Co", "Ge", "Ge", "Ge", "Ge", "Ge", "Ge", "Ge", "Ge", "Ge", "Ge", "Ge", "Ge", "Ge", "Ge", "Ge", "Ge", "Ge", "Ge", "Ge", "Ge", "Ge", "Ge", "Ge", "Ge", "Ge", "Ge", "Ge", "Ge", "Ge", "Ge", "Ge", "Ge", "Ge", "Ge", "Ge", "Ge", "Ge", "Ge", "Ge", "Ge", "Ge", "Ge", "Ge", "Ge", "Ge", "Ge", "Ge", "Ge", "Ge", "Ge", "Ge", "Ge", "Ge", "Ge", "Ge", "Ge", "Ge", "Ge", "Ge", "Ge", "Ge", "Ge", "Ge", "Ge", "Ge", "Ge", "Ge", "Ge", "Ge", "Ge", "Ge", "Ge", "Ge", "Ge", "Ge", "Ge", "Ge", "Ge", "Ge", "Ge", "Ge", "Ge", "Ge", "Ge", "Ge", "Ge", "Ge", "Ge", "Ge", "Ge", "Ge", "Co", "Co", "Co", "Co", "Co", "Co", "Co", "Co", "Co", "Co", "Ga", "Ga", "Ga", "Ga", "Ga", "Ga", "Ga", "Ga", "Ga", "Ga", "Co", "Co", "Co", "Co", "Co", "Co", "Co", "Co", "Co", "Co", "Ga", "Ga", "Ga", "Ga", "Ga", "Ga", "Ga", "Ga", "Ga", "Ga", "Co", "Co", "Co", "Co", "Co", "Co", "Co", "Co", "Co", "Co", "Ga", "Ga", "Ga", "Ga", "Ga", "Ga", "Ga", "Ga", "Ga", "Ga"], "cartesian_positions_angstrom": [[0.041, -7.476, -15.343], [-3.993, -7.465, -15.36], [-5.97, -9.57, -15.345], [-1.98, -9.58, -15.355], [-1.966, -1.261, -15.323], [-5.977, -1.257, -15.317], [0.035, -3.328, -15.299], [-3.967, -3.318, -15.291], [-1.984, -5.404, -15.274], [-5.969, -5.412, -15.271], [0.036, -9.603, -13.996], [-3.965, -9.538, -13.968], [-2.08, -7.479, -13.897], [0.038, -1.292, -13.925], [0.035, -5.366, -13.9], [-3.964, -1.268, -13.915], [-5.976, -3.281, -13.888], [-1.965, -3.323, -13.865], [-3.968, -5.417, -13.867], [-5.882, -7.464, -13.736], [-0.04, -7.502, -12.693], [-5.996, -9.708, -12.665], [-1.933, -9.638, -12.608], [-5.997, -5.233, -12.453], [-5.95, -1.217, -12.372], [-1.975, -1.288, -12.358], [-1.927, -5.347, -12.336], [0.04, -3.243, -12.319], [-3.96, -3.273, -12.321], [-4.086, -9.287, -11.364], [0.176, -9.373, -11.23], [-1.977, -7.576, -11.091], [-4.077, -5.75, -11.214], [0.185, -5.768, -11.091], [-3.968, -0.984, -11.032], [0.054, -1.071, -11.042], [-5.968, -3.318, -10.993], [-1.965, -3.383, -10.979], [-4.011, -9.233, -7.952], [0.013, -9.25, -7.95], [-4.021, -6.808, -8.793], [-0.042, -6.816, -8.744], [-4.008, -0.082, -8.69], [0.017, -0.105, -8.697], [-6.004, -3.471, -8.543], [-1.995, -3.448, -8.534], [-2.032, -5.765, -7.77], [-6.034, -5.795, -7.772], [-4.008, -2.318, -7.728], [0.018, -2.333, -7.723], [0.0, -2.317, -5.325], [0.0, -9.268, -5.325], [-4.013, -2.317, -5.325], [-4.013, -9.268, -5.325], [-6.02, -5.793, -5.325], [-2.007, -5.793, -5.325], [-6.02, -1.158, -4.506], [-6.02, -8.11, -4.506], [-2.007, -1.158, -4.506], [-2.007, -8.11, -4.506], [-4.013, -4.634, -4.506], [0.0, -4.634, -4.506], [-6.02, -1.158, -2.048], [-6.02, -8.11, -2.048], [-2.007, -1.158, -2.048], [-2.007, -8.11, -2.048], [-4.013, -4.634, -2.048], [0.0, -4.634, -2.048], [-4.013, 0.0, -1.229], [-4.013, -6.951, -1.229], [0.0, 0.0, -1.229], [0.0, -6.951, -1.229], [-2.007, -3.476, -1.229], [-6.02, -3.476, -1.229], [-4.013, 0.0, 1.229], [-4.013, -6.951, 1.229], [0.0, 0.0, 1.229], [0.0, -6.951, 1.229], [-2.007, -3.476, 1.229], [-6.02, -3.476, 1.229], [0.0, -9.268, 2.048], [-2.007, -5.793, 2.048], [-4.013, -9.268, 2.048], [-6.02, -5.793, 2.048], [0.0, -2.317, 2.048], [-4.013, -2.317, 2.048], [0.0, -9.268, 4.506], [-2.007, -5.793, 4.506], [-4.013, -9.268, 4.506], [-6.02, -5.793, 4.506], [0.0, -2.317, 4.506], [-4.013, -2.317, 4.506], [-6.02, -8.11, 5.325], [0.0, -4.634, 5.325], [-2.007, -8.11, 5.325], [-4.013, -4.634, 5.325], [-6.02, -1.158, 5.325], [-2.007, -1.158, 5.325], [-2.009, -1.139, 7.742], [-6.022, -1.139, 7.742], [-2.01, -8.11, 7.76], [-6.023, -8.11, 7.76], [-2.01, -10.424, 8.562], [-6.023, -10.424, 8.562], [-2.01, -3.375, 8.718], [-6.023, -3.375, 8.718], [-0.004, -7.068, 8.746], [-4.017, -7.069, 8.746], [-4.016, -4.642, 7.94], [-0.003, -4.642, 7.94], [-4.017, -0.09, 11.028], [-0.004, -0.09, 11.028], [-2.01, -2.393, 11.091], [-6.024, -2.392, 11.091], [-4.017, -8.254, 11.08], [-0.003, -8.255, 11.08], [-6.022, -6.28, 11.086], [-2.008, -6.28, 11.086], [-0.002, -4.384, 11.224], [-4.016, -4.383, 11.224], [-2.011, -0.144, 12.366], [-6.025, -0.14, 12.366], [-0.003, -2.16, 12.433], [-4.018, -2.16, 12.433], [-6.024, -8.471, 12.432], [-2.01, -8.472, 12.432], [-6.023, -4.266, 12.681], [-2.01, -4.268, 12.68], [-4.018, -6.392, 12.685], [-0.004, -6.392, 12.685], [-4.016, -0.11, 13.925], [-0.003, -0.11, 13.925], [-6.023, -2.165, 13.965], [-2.01, -2.166, 13.964], [-0.003, -8.494, 13.953], [-4.016, -8.494, 13.953], [-2.011, -6.388, 14.014], [-6.024, -6.387, 14.015], [-0.003, -4.267, 14.034], [-4.017, -4.267, 14.034], [-2.009, -0.114, 15.343], [-6.023, -0.113, 15.343], [-0.003, -2.172, 15.365], [-4.016, -2.172, 15.366], [-6.022, -8.48, 15.358], [-2.009, -8.48, 15.358], [-6.024, -4.264, 15.42], [-2.011, -4.264, 15.414], [-0.004, -6.386, 15.418], [-4.017, -6.387, 15.419], [-4.016, -0.111, 16.767], [-2.01, -6.371, 16.785], [-4.016, -8.465, 16.771], [-0.001, -0.11, 16.768], [-2.01, -2.183, 16.777], [-4.017, -4.274, 16.794], [-6.023, -6.372, 16.786], [-0.002, -8.464, 16.77], [-6.023, -2.183, 16.779], [-0.004, -4.274, 16.792], [-6.02, -0.114, 18.176], [-4.018, -6.374, 18.174], [-6.02, -8.466, 18.17], [-2.008, -0.11, 18.173], [-4.017, -2.183, 18.183], [-6.024, -4.266, 18.174], [-0.002, -6.375, 18.175], [-2.008, -8.468, 18.168], [-0.001, -2.183, 18.182], [-2.012, -4.266, 18.166], [-4.012, -0.12, 19.586], [-2.012, -6.366, 19.554], [-4.012, -8.451, 19.57], [-0.003, -0.118, 19.581], [-2.012, -2.177, 19.58], [-4.026, -4.269, 19.588], [-6.019, -6.358, 19.564], [-0.002, -8.456, 19.568], [-6.021, -2.193, 19.594], [0.001, -4.27, 19.574]]}, "structure_relaxed_in_r2scan": {"lattice_angstrom": [[-8.027, 0.0, 0.0], [2.007, -10.427, 0.0], [1.969, 3.226, 36.276]], "species": ["Co", "Co", "Co", "Co", "Co", "Co", "Co", "Co", "Co", "Co", "Ga", "Ga", "Ga", "Ga", "Ga", "Ga", "Ga", "Ga", "Ga", "Ga", "Co", "Co", "Co", "Co", "Co", "Co", "Co", "Co", "Co", "Ge", "Ge", "Ge", "Ge", "Ge", "Ge", "Ge", "Ge", "Ge", "Ge", "Ge", "Ge", "Ge", "Ge", "Ge", "Ge", "Ge", "Ge", "Ge", "Ge", "Ge", "Ge", "Ge", "Ge", "Ge", "Ge", "Ge", "Ge", "Ge", "Ge", "Ge", "Ge", "Ge", "Ge", "Ge", "Ge", "Ge", "Ge", "Ge", "Ge", "Ge", "Ge", "Ge", "Ge", "Ge", "Ge", "Ge", "Ge", "Ge", "Ge", "Ge", "Ge", "Ge", "Ge", "Ge", "Ge", "Ge", "Ge", "Ge", "Ge", "Ge", "Ge", "Ge", "Ge", "Ge", "Ge", "Ge", "Ge", "Ge", "Ge", "Ge", "Ge", "Ge", "Ge", "Ge", "Ge", "Ge", "Ge", "Ge", "Ge", "Ge", "Ge", "Ge", "Ge", "Ge", "Ge", "Ge", "Ge", "Ge", "Ge", "Ge", "Co", "Co", "Co", "Co", "Co", "Co", "Co", "Co", "Co", "Co", "Ga", "Ga", "Ga", "Ga", "Ga", "Ga", "Ga", "Ga", "Ga", "Ga", "Co", "Co", "Co", "Co", "Co", "Co", "Co", "Co", "Co", "Co", "Ga", "Ga", "Ga", "Ga", "Ga", "Ga", "Ga", "Ga", "Ga", "Ga", "Co", "Co", "Co", "Co", "Co", "Co", "Co", "Co", "Co", "Co", "Ga", "Ga", "Ga", "Ga", "Ga", "Ga", "Ga", "Ga", "Ga", "Ga"], "cartesian_positions_angstrom": [[0.044, -7.488, -15.314], [-3.992, -7.478, -15.358], [-5.968, -9.571, -15.325], [-1.982, -9.59, -15.34], [-1.969, -1.281, -15.3], [-5.985, -1.272, -15.302], [0.026, -3.349, -15.284], [-3.972, -3.343, -15.272], [-1.994, -5.431, -15.257], [-5.97, -5.432, -15.266], [0.022, -9.619, -13.991], [-3.967, -9.564, -13.978], [-2.044, -7.495, -13.888], [0.034, -1.304, -13.897], [0.02, -5.397, -13.894], [-3.976, -1.277, -13.893], [-5.985, -3.307, -13.869], [-1.974, -3.349, -13.841], [-3.972, -5.437, -13.864], [-5.868, -7.469, -13.742], [0.033, -7.527, -12.612], [-6.004, -9.676, -12.644], [-1.967, -9.606, -12.578], [-6.01, -5.276, -12.459], [-5.98, -1.254, -12.356], [-1.97, -1.297, -12.333], [-1.969, -5.413, -12.329], [0.024, -3.341, -12.256], [-3.978, -3.312, -12.268], [-4.064, -9.35, -11.384], [0.119, -9.483, -11.263], [-1.973, -7.568, -11.098], [-4.085, -5.71, -11.206], [0.146, -5.671, -11.093], [-3.986, -1.034, -11.051], [0.054, -1.095, -11.053], [-5.981, -3.337, -10.996], [-1.984, -3.412, -10.977], [-4.015, -9.251, -7.952], [0.014, -9.242, -7.969], [-4.012, -6.84, -8.792], [-0.032, -6.796, -8.739], [-4.007, -0.091, -8.702], [0.012, -0.116, -8.698], [-6.007, -3.47, -8.538], [-2.007, -3.461, -8.525], [-2.037, -5.782, -7.766], [-6.015, -5.804, -7.778], [-4.011, -2.316, -7.723], [0.007, -2.337, -7.721], [0.0, -2.317, -5.325], [0.0, -9.268, -5.325], [-4.013, -2.317, -5.325], [-4.013, -9.268, -5.325], [-6.02, -5.793, -5.325], [-2.007, -5.793, -5.325], [-6.02, -1.158, -4.506], [-6.02, -8.11, -4.506], [-2.007, -1.158, -4.506], [-2.007, -8.11, -4.506], [-4.013, -4.634, -4.506], [0.0, -4.634, -4.506], [-6.02, -1.158, -2.048], [-6.02, -8.11, -2.048], [-2.007, -1.158, -2.048], [-2.007, -8.11, -2.048], [-4.013, -4.634, -2.048], [0.0, -4.634, -2.048], [-4.013, 0.0, -1.229], [-4.013, -6.951, -1.229], [0.0, 0.0, -1.229], [0.0, -6.951, -1.229], [-2.007, -3.476, -1.229], [-6.02, -3.476, -1.229], [-4.013, 0.0, 1.229], [-4.013, -6.951, 1.229], [0.0, 0.0, 1.229], [0.0, -6.951, 1.229], [-2.007, -3.476, 1.229], [-6.02, -3.476, 1.229], [0.0, -9.268, 2.048], [-2.007, -5.793, 2.048], [-4.013, -9.268, 2.048], [-6.02, -5.793, 2.048], [0.0, -2.317, 2.048], [-4.013, -2.317, 2.048], [0.0, -9.268, 4.506], [-2.007, -5.793, 4.506], [-4.013, -9.268, 4.506], [-6.02, -5.793, 4.506], [0.0, -2.317, 4.506], [-4.013, -2.317, 4.506], [-6.02, -8.11, 5.325], [0.0, -4.634, 5.325], [-2.007, -8.11, 5.325], [-4.013, -4.634, 5.325], [-6.02, -1.158, 5.325], [-2.007, -1.158, 5.325], [-2.008, -1.129, 7.734], [-6.021, -1.128, 7.735], [-2.006, -8.098, 7.756], [-6.02, -8.099, 7.756], [-2.008, -10.412, 8.555], [-6.022, -10.412, 8.555], [-2.009, -3.345, 8.719], [-6.023, -3.344, 8.72], [0.001, -7.07, 8.747], [-4.014, -7.072, 8.746], [-4.016, -4.632, 7.976], [-0.002, -4.632, 7.974], [-4.013, -0.067, 11.032], [0.0, -0.066, 11.033], [-2.002, -2.359, 11.096], [-6.016, -2.357, 11.097], [-4.023, -8.31, 11.089], [-0.011, -8.308, 11.09], [-6.032, -6.316, 11.1], [-2.013, -6.316, 11.107], [-0.002, -4.324, 11.287], [-4.014, -4.32, 11.285], [-2.009, -0.143, 12.326], [-6.022, -0.143, 12.325], [0.008, -2.135, 12.418], [-4.005, -2.134, 12.417], [-6.03, -8.465, 12.418], [-2.016, -8.469, 12.42], [-6.027, -4.286, 12.638], [-2.014, -4.285, 12.64], [-4.016, -6.359, 12.618], [-0.001, -6.361, 12.623], [-4.016, -0.103, 13.915], [-0.002, -0.102, 13.913], [-6.02, -2.172, 13.953], [-2.006, -2.171, 13.953], [-0.005, -8.484, 13.939], [-4.018, -8.483, 13.94], [-2.01, -6.388, 13.998], [-6.022, -6.387, 13.997], [-0.004, -4.263, 14.036], [-4.018, -4.263, 14.036], [-2.008, -0.113, 15.344], [-6.023, -0.112, 15.343], [-0.001, -2.162, 15.362], [-4.014, -2.162, 15.361], [-6.024, -8.479, 15.346], [-2.011, -8.479, 15.347], [-6.023, -4.264, 15.411], [-2.009, -4.263, 15.411], [-0.003, -6.388, 15.406], [-4.017, -6.388, 15.404], [-4.017, -0.11, 16.767], [-2.01, -6.375, 16.78], [-4.017, -8.466, 16.768], [-0.001, -0.108, 16.769], [-2.009, -2.183, 16.777], [-4.018, -4.275, 16.792], [-6.023, -6.374, 16.78], [-0.003, -8.466, 16.767], [-6.022, -2.182, 16.777], [-0.002, -4.276, 16.791], [-6.022, -0.11, 18.18], [-4.019, -6.373, 18.172], [-6.022, -8.466, 18.167], [-2.01, -0.11, 18.173], [-4.019, -2.183, 18.181], [-6.023, -4.271, 18.171], [-0.0, -6.376, 18.174], [-2.009, -8.468, 18.166], [-0.001, -2.184, 18.184], [-2.011, -4.272, 18.167], [-4.014, -0.122, 19.585], [-2.012, -6.369, 19.548], [-4.014, -8.451, 19.571], [-0.005, -0.12, 19.581], [-2.012, -2.182, 19.574], [-4.026, -4.272, 19.581], [-6.018, -6.365, 19.562], [-0.002, -8.461, 19.57], [-6.024, -2.196, 19.589], [0.005, -4.274, 19.573]]}}], "notes_on_the_results": {"known_limit": "In the comparison with measurements, six of the seven contacts on Ge whose electron barriers were calculated under 0.35 eV measure 0.49 to 0.60 eV. So a low calculated electron barrier on Ge, or a high one for holes, is probably not a real contact's. ", "notes": ["at electron barriers under 0.28 eV the Fermi level is inside r²SCAN's own conduction band, whose electrons may hold the barrier up", "at hole barriers under 0.02 eV the Fermi level is inside r²SCAN's own valence band, whose holes may hold the barrier up", "the search could add or remove atoms at the chemical potentials given, as if from a reservoir, and the interface energy includes what that gained; had the two crystals been their only source, with pure elements left over, the same cells would give 0.96 J/m², or less if those elements reacted in turn"]}, "run_times": ["structure search with the learned potential PET-MAD, 4 runs (85 to 212 atoms): 316 to 963 s each on 16 vCPUs (AMD EPYC, Intel Xeon).", "r²SCAN relaxation in our DFT code, 2 runs (85 to 95 atoms): 1,190 to 4,237 s each on 16 vCPUs (AMD EPYC).", "r²SCAN single point in our DFT code, with no result: 6,909 s on 16 vCPUs (AMD EPYC).", "r²SCAN single point in our DFT code (95 atoms): 524 s on 16 vCPUs (Intel Xeon).", "r²SCAN relaxation in our DFT code, 2 runs (180 to 212 atoms): 986 to 1,488 s each on 60 vCPUs (AMD EPYC).", "r²SCAN single point in our DFT code, 2 runs (180 to 212 atoms): 1,048 to 1,842 s each on 60 vCPUs (AMD EPYC)."]}